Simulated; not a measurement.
{"formula": "CdGeP2", "space_group": "I-42d", "property": "orbital make-up of the electronic states", "method": {"name": "r²SCAN, with Löwdin's projections of the states", "program": "our DFT code", "known_error": "In our tests on 61 crystals, our DFT code and VASP agreed within 0.05 eV on a centre and 1 point on a share nine times in ten, but another choice of orbitals often changes a share by 10 to 60% of itself, and typically moves a centre by 0.1 eV, or by 0.3 for an early metal's d and 0.7 for a metal's p."}, "notes": ["Our DFT code projects the states on free atoms' orbitals, made orthogonal by Löwdin's method, and our own script averages over energy, so counts and shares are approximate.", "A shell's centre is the mean energy of the middle 80% of its filled states, over all its element's atoms, and its marks are the means around their 10% and 90% points. Its count includes its share of the bonds, so a formally empty shell has one too.", "In our tests against measurement (in arXiv:1505.05245 and arXiv:2007.11150), r²SCAN put the d states of Zn and Cd 1.6 to 3.2 eV too high.", "Energies are from the valence-band top, and states are counted down to −17 eV. A shell may have gaps between its marks, so its centre is a mean and needn't be a level. Weight in a distant band can pull a mark far out, and the centre too.", "The shares of the highest filled and the lowest empty state are means over any states that are degenerate with them. Those within 0.3 eV can differ, since a flatter band nearby can outweigh that state.", "The remaining notes are on the crystal's structure and ground state.", "The gap in r²SCAN is typically 20 to 30% too narrow, by our tests."], "caution": "Some of these results are doubtful; see the notes after them.", "values": {"filled_shells": {"Cd 4d": {"electrons_per_atom": 10.0, "centre_eV": -8.45, "lower_mark_eV": -8.9, "upper_mark_eV": -7.9}, "Ge 4s": {"electrons_per_atom": 1.3, "centre_eV": -9.98, "lower_mark_eV": -12.9, "upper_mark_eV": -5.7}, "Ge 4p": {"electrons_per_atom": 2.4, "centre_eV": null, "lower_mark_eV": null, "upper_mark_eV": -2.1}, "P 3p": {"electrons_per_atom": 4.0, "centre_eV": -2.85, "lower_mark_eV": -7.0, "upper_mark_eV": -0.7}}, "shares_within_0.3_eV_of_the_valence_band_top_percent": {"P 3p": 88, "Cd 4d": 3, "Ge 4p": 3, "the rest": 5}, "shares_within_0.3_eV_of_the_conduction_band_bottom_percent": {"P 3p": 25, "Ge 4s": 24, "Ge 4p": 5, "the rest": 46}, "shares_of_the_highest_filled_state_percent": {"P 3p": 91, "Cd 4d": 4, "Ge 4p": 2, "the rest": 4}, "shares_of_the_lowest_empty_state_percent": {"Ge 4s": 26, "P 3p": 11, "the rest": 63}}, "structure": {"cell": {"a": 5.76, "c": 10.828}, "sites": [["Cd", "4a", 0, 0, 0], ["Ge", "4b", 0, 0, 0.5], ["P", "8d", 0.2834, 0.25, 0.125]], "relaxed_in": "r²SCAN", "starting_structure": "a measured one from the Crystallography Open Database"}, "ground_state": {"method": "r²SCAN", "program": "our DFT code", "energy_above_hull_meV_per_atom": 0, "magnetic_order": "none"}, "notes_on_the_results": {"notes": ["Part of Ge 4p lies far down, among the s bands, which pull its lower mark down to −11.1 eV, and can pull its centre too, which comes out at −5.34 eV, so neither is given as a value.", "The rest of the states lies in shells that aren't named, such as most elements' outer s, or in no orbital, as between the atoms. At the conduction-band bottom it is so large that the named shells are a poor description. Most metals' empty p shells aren't projected on, so their neighbours' counts and shares take in part of that weight."]}, "run_times": {"this_property": ["Our DFT code, r²SCAN single point with density of states (8 atoms, 5×5×5 k-mesh, 11×11×11 k-mesh for the density of states): 16 s on 16 vCPUs (AMD EPYC)."]}}